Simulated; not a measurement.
{"formula": "HfV2O7", "space_group": "Pa-3", "property": "point defect", "of": {"defect": "Co on Hf's site"}, "method": {"name": "HSE06 supercell at one k-point, with the atoms held where r²SCAN left them after a search in PBEsol, and corrected for its size", "program": "VASP 6.6.1, with our DFT code for the band gap and the permittivities, and pydefect 0.10.1 for the correction", "known_error": "Twelve levels of V to Ni in five semiconductors, none an oxide or halide, lay 0.2 eV too near the valence band on average and up to 0.75."}, "notes": ["VASP then ran HSE06 on seven of the defect's structures and on the perfect cell, with the atoms held. Those are the states that were stable in r²SCAN or might become so, with any other spin that lay lowest in PBEsol but that neither of the two could hold, and the hybrid hasn't tested any other charge. The valence-band top is the perfect cell's highest level, moved by r²SCAN's step from its k-point to the true top, and the gap of 4.1 eV is HSE06's by our DFT code. These values leave out spin–orbit coupling, which hardly changes the ground state's gap.", "The remaining notes are on the crystal's structure and ground state.", "In our tests on thirteen oxides of pentavalent V, the gap in r²SCAN was from 13% narrower than the measured one to 30% wider, and more often wider."], "caution": "Some of these results are doubtful; see the notes after them.", "structure": {"cell": {"a": 8.874}, "sites": [["Hf", "4a", 0, 0, 0], ["V", "8c", 0.3854, 0.3854, 0.3854], ["O", "4b", 0.5, 0.5, 0.5], ["O", "24d", 0.0634, 0.7039, 0.4078]], "relaxed_in": "r²SCAN", "starting_structure": "a calculated one from the Materials Project"}, "values": {"stable_charges": null, "transition_levels": null}, "ground_state": {"method": "r²SCAN", "program": "our DFT code", "energy_above_hull_meV_per_atom": 0, "magnetic_order": "none"}, "notes_on_the_results": {"notes": ["Charges from +3 to −3 were calculated, in a supercell of 80 atoms whose images lie 12.6 Å apart. There, at one mean-value k-point, away from Γ, VASP relaxed 34 defect structures with PBEsol, and then, with r²SCAN, the best at each charge that the defect held. A relaxation stops, often at its first step in the second functional, once it is predicted to gain under 4 meV more in the first or 8 meV in the second, and that gain is counted. One that runs out of steps may have up to 50 meV left. The size correction (after Kumagai and Oba) uses a static permittivity of 14.4.", "Its levels in HSE06 aren't settled, since not every run finished soundly.", "Counting from the valence-band top, the study from r²SCAN's energies, in the same gap, has (+2/+1) at 0.61 eV; (+1/0) at 0.89 eV; (0/−1) at 1.67 eV; (−1/−2) at 2.57 eV.", "These further numbers aren't settled. By HSE06's own states, at +3, 0, −1 and −2, (+3/0) lies 0.20 eV above the valence-band top, (0/−1) lies 1.14 eV above the valence-band top and (−1/−2) lies 1.85 eV above the valence-band top."]}, "run_times": {"this_property": ["Our DFT code, HSE06 single point with band energies (40 atoms, 3×3×3 k-mesh, bands at 1 k-point): 2.8 min on 32 vCPUs (AMD EPYC).", "Our DFT code, r²SCAN single point with band energies (40 atoms, 32 k-points, bands at 4 k-points): 17 s on 4 vCPUs (AMD EPYC 9R45).", "Our DFT code, r²SCAN DFPT Γ-point phonons, permittivity and Born charges with their ground state (40 atoms, 3×3×3 k-mesh, further k-points of its own for the field's response): 12 min on 4 vCPUs (Intel Xeon Platinum 8259CL).", "pydefect, finite-size charge corrections, 43 runs: 1 to 3 s each on 4 vCPUs (AMD EPYC), summing to 91 s.", "Its runs, timed or not, include those on the perfect crystal, and the semilocal search for the defect's structures."]}}